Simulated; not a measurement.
{"material": "amorphous Ge₄₈Sb₁₄Te₃₈", "nominal_atomic_percent": {"Ge": 48.0, "Sb": 14.0, "Te": 38.0}, "how_its_cells_were_made": "A learned potential (a NEP) cooled 6 melts of about 100 atoms (starting temperature 1200 K) at 0.7 K/ps, under 0.3 GPa, and another, PET-MAD, annealed them. VASP, in r²SCAN+rVV10 without spin, then relaxed each glass's atoms and volume at 0 K. The melts were cooled under a load, which was chosen to bring six trial glasses near their measured densities. So fast a quench leaves more disorder than a real glass has, and the composition may really crystallise or unmix.", "cell": "Number 4 of 6. One cell's values scatter about the glass's.", "atoms_in_the_cell": {"Ge": 48, "Sb": 14, "Te": 38}, "structure": {"method": "A learned potential's quench, last relaxed in r²SCAN+rVV10 by our DFT code.", "cubic_cell_side_angstrom": 14.5, "positions_angstrom": {"Ge": [[9.42, 0.37, 3.47], [11.34, 0.74, 10.39], [6.29, 3.13, 5.52], [8.32, 4.11, 11.33], [7.54, 1.54, 8.58], [11.32, 3.24, 8.07], [8.68, 5.59, 7.51], [8.74, 10.64, 12.49], [2.32, 10.54, 1.46], [5.85, 6.89, 3.63], [1.36, 12.25, 6.62], [6.96, 4.42, 1.9], [8.62, 12.5, 10.88], [6.6, 14.15, 7.28], [13.73, 0.36, 4.95], [4.91, 13.15, 8.68], [14.28, 12.93, 10.18], [0.3, 1.87, 12.95], [6.56, 9.88, 13.37], [12.56, 11.36, 9.39], [6.33, 5.57, 8.35], [9.91, 14.33, 5.81], [1.62, 9.35, 5.17], [14.12, 4.62, 1.14], [7.0, 14.43, 2.97], [2.25, 5.81, 8.14], [9.47, 1.95, 7.09], [9.58, 7.35, 13.94], [3.19, 0.23, 9.39], [7.41, 1.75, 11.06], [1.1, 13.99, 8.37], [12.38, 7.9, 4.0], [11.95, 8.04, 0.1], [6.16, 12.0, 10.49], [11.9, 4.03, 12.07], [13.07, 1.82, 8.92], [5.15, 1.94, 12.2], [4.53, 11.96, 4.15], [0.7, 9.38, 12.95], [12.91, 1.46, 2.73], [8.35, 8.56, 4.73], [5.96, 0.76, 5.14], [13.2, 7.26, 10.23], [8.68, 3.79, 5.55], [1.99, 9.55, 9.0], [6.62, 8.26, 11.51], [5.83, 3.23, 7.93], [0.14, 1.33, 7.05]], "Sb": [[8.38, 12.29, 6.58], [3.39, 2.86, 8.88], [2.46, 2.38, 1.96], [6.55, 13.42, 0.14], [2.12, 2.97, 6.23], [10.46, 13.01, 8.99], [13.22, 11.57, 2.69], [7.77, 8.71, 0.95], [4.83, 11.83, 12.84], [1.01, 13.08, 3.88], [6.14, 5.67, 10.98], [3.75, 4.14, 11.66], [12.72, 7.14, 6.62], [10.25, 5.09, 9.65]], "Te": [[14.3, 3.48, 10.58], [3.31, 0.63, 5.03], [12.15, 4.49, 5.9], [0.57, 0.33, 1.3], [4.51, 7.01, 7.22], [11.88, 6.08, 2.09], [12.5, 9.65, 11.33], [5.6, 6.54, 0.92], [14.41, 11.59, 0.05], [3.89, 9.31, 3.71], [3.07, 8.82, 14.12], [1.12, 6.75, 5.85], [12.53, 2.72, 14.36], [13.16, 6.31, 12.83], [5.72, 1.66, 0.22], [11.23, 13.86, 1.84], [3.77, 11.28, 7.22], [12.17, 13.02, 5.96], [9.3, 8.21, 11.41], [10.56, 9.74, 3.69], [9.87, 10.86, 0.25], [7.26, 11.88, 3.82], [6.19, 9.64, 9.35], [3.96, 12.81, 1.56], [13.03, 14.12, 12.16], [2.02, 4.17, 14.23], [8.77, 0.06, 12.6], [1.68, 11.31, 11.13], [4.8, 4.35, 3.76], [0.48, 3.74, 3.54], [3.19, 0.19, 12.01], [14.14, 10.23, 7.54], [10.01, 2.87, 3.29], [8.62, 6.12, 3.56], [9.22, 4.68, 13.75], [9.57, 8.01, 7.12], [0.1, 8.87, 2.93], [1.45, 7.24, 10.47]]}}, "density": {"method": "The volume that VASP's r²SCAN+rVV10 gave after the learned potential's quench.", "known_error": "It was about 4% under the measured density in 32 chalcogenide glasses and films.", "g_per_cm3": 5.47}, "thermal_conductivity": {"method": "Calculated by the harmonic theory of Allen and Feldman, in r²SCAN+rVV10 without spin, by our plane-wave PAW DFT code. That relaxed the cell's atoms again at its volume, to 0.003 eV/Å, and found its force constants by perturbation theory, at 300 eV and Γ. They were interpolated to 4×4×4 wavevectors. The long-ranged forces of the Born charges are left out in this cell, where the filled and empty levels at that k-point, which may be a defect's, lie within 0.5 eV, and the levels there are smeared by 0.05 eV. A mode's diffusivity sums its couplings to the others by the heat flux, and we gave that sum's delta function a Gaussian's standard deviation of 0.35 meV, which is four spacings of the lower half of the modes. The modes have Bose–Einstein statistics, and the structure is frozen at every temperature. Anharmonicity, the long free paths of sound waves, any electrons' heat and a film's interfaces are left out.", "known_error": "It usually reads low, and it failed its check on changes. For about 35 chalcogenide glasses and films at room temperature, it gave a median of about 0.75 of the measured value, and 0.6 to 1.15 for eight in ten. Most bulk selenides read about 0.7, as did Ge₂Sb₂Te₅, the best-measured film, while one laboratory's films and two Te-rich glasses mostly read high. It followed the changes among bulk Ge–Ga–Se glasses, but among like tellurides it did worse than assuming none. Other temperatures are unchecked, and many such glasses soften or crystallise below 600 K.", "at_300_k_w_per_m_k": 0.163, "along_x_y_and_z_at_300_k_w_per_m_k": [0.167, 0.157, 0.165], "by_temperature_w_per_m_k": {"100 K": 0.15, "150 K": 0.158, "200 K": 0.161, "250 K": 0.162, "300 K": 0.163, "400 K": 0.164, "500 K": 0.164, "600 K": 0.164}}, "run_times": ["r²SCAN+rVV10 relaxation, perturbation theory and Allen–Feldman sums in our DFT code (100 atoms): 945 s on 16 vCPUs (AMD EPYC)."]}